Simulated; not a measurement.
{"formula": "Nb2NiRuSn2", "space_group": "I-42d", "property": "point defect", "of": {"defect": "B on Sn's site"}, "method": {"name": "r²SCAN supercell at one k-point, searched from several starting structures in PBEsol, corrected for its size, and set against HSE06's band edges", "program": "VASP 6.6.1, with our DFT code for the band edges and the permittivity, and pydefect 0.10.1 for the correction", "known_error": "Twenty-four acceptors' levels were 0.26 eV from measured ones on average, and mostly too deep; formation energies were 0.5 eV off for Schottky and Frenkel pairs, nearly all in halides, and a like calculation of neutral oxygen vacancies was 0.8 eV off."}, "notes": ["Charges from +1 to −1 were calculated, in a supercell of 60 atoms whose images lie 11.4 Å apart. There, at one mean-value k-point, away from Γ, VASP relaxed nine defect structures with PBEsol, and then, with r²SCAN, the best at each charge that the defect held. A relaxation stops, often at its first step in the second functional, once it is predicted to gain under 4 meV more in the first or 8 meV in the second, and that gain is counted. One that runs out of steps may have up to 50 meV left. The size correction (after Kumagai and Oba) uses a static permittivity of 35 to 36 by axis.", "Only the nearest neighbours are listed, so longer bonds may be left out.", "The remaining notes are on the crystal's structure and ground state.", "In an intermetallic compound, boride, carbide or silicide of a transition metal, the gap in r²SCAN can be too wide as well as too narrow."], "values": {"host_band_gap_eV": 0.57, "stable_charges": [1, -1], "further_charges_may_be_stable": true, "transition_levels": [{"charges": "+1/-1", "above_valence_band_eV": 0.24, "below_conduction_band_eV": 0.32}], "formation_energy_with_fermi_level_at_valence_band_top_eV": {"+1": 3.69, "0": 4.02, "-1": 4.18}, "formation_energy_with_fermi_level_in_mid_gap_eV": 3.89, "growth_for_these_energies": {"favours_the_defect": "most", "chemical_potentials_from_elements_at_0_K_eV": {"B": -1.21, "Sn": -0.24}, "in_equilibrium_with": ["solid Nb₂Ru₃Sn₂ from OQMD", "solid NbB from the Materials Project", "solid NbNi₃ from the Materials Project", "solid Ni₆Sn₅ from our own calculations"]}}, "structure": {"cell": {"a": 6.085, "c": 12.134}, "sites": [["Nb", "8d", 0.2532, 0.25, 0.125], ["Ni", "4a", 0, 0, 0], ["Ru", "4b", 0, 0, 0.5], ["Sn", "8d", 0.7626, 0.25, 0.125]], "relaxed_in": "r²SCAN", "starting_structure": "a calculated one from the Open Quantum Materials Database"}, "ground_state": {"method": "r²SCAN", "program": "our DFT code", "energy_above_hull_meV_per_atom": 0, "magnetic_order": "none"}, "notes_on_the_results": {"notes": ["Aligned by the mean electrostatic potential, HSE06's valence-band top lies 0.32 eV below r²SCAN's, and its conduction-band bottom 0.09 eV below r²SCAN's, whose gap is 0.34 eV with the supercell's settings. These values leave out spin–orbit coupling, which hardly changes the ground state's gap. Unless it is said below, a deep level stays put while those edges move, so its depth changes by that edge's shift.", "The level (+1/−1) takes more than one electron at once, but there the charge 0 lies 0.09 eV higher, so near that a negative U isn't shown.", "At a charge of −1, it has 2 Ni at 2.45 to 2.57 Å, 2 Ru at 2.47 Å and 6 Nb at 2.86 to 2.95 Å, where Sn had 2 Ni at 2.59 Å, 2 Ru at 2.68 Å and 6 Nb at 2.99 to 3.10 Å. At a charge of +1, it has 1 Ru at 2.23 Å, 2 Ni at 2.27 to 2.30 Å and 3 Nb at 2.55 to 2.70 Å, where Sn had 2 Ni at 2.59 Å, 2 Ru at 2.68 Å and 6 Nb at 2.99 to 3.10 Å (of which 3 Nb are now 3.27 to 3.63 Å away and 1 Ru is now 3.06 Å away), and lies 0.5 Å off the site.", "The following capture's numbers are only for information, and aren't settled, since its level may in truth be shallow. At a charge of 0 the defect can capture an electron from the conduction-band bottom, which frees 0.41 eV. The atoms then move, by 2.6 amu^½ Å in mass-weighted distance, and give 0.30 eV to phonons, so the emission peaks at 0.11 eV. Of that relaxation, 0.03 eV is the correction for the cell's size, mostly for the ions' polarisation beyond it. The motion and its forces are only those within the cell. By the forces that set off that motion, the phonons' mean energy is 19 meV, and so the Huang–Rhys factor is 16. That makes the band 0.18 eV wide at half its height in the cold, and 0.30 eV at 300 K. The two states' parabolas cross 0.01 eV up, which is the classical barrier to capture without light. Any error in HSE06's gap passes into these energies. This capture is at the level (0/−1), 0.16 eV above the valence-band top and 0.41 eV below the conduction-band bottom. That isn't among the levels above, since the state at a charge of 0 misses being stable by 0.09 eV where it comes nearest. In that state, with one unpaired electron and 58% of the atoms' spin on three Nb and one Ru, it has 1 Ru at 2.31 Å, 2 Ni at 2.33 Å and 5 Nb at 2.64 to 3.23 Å, where Sn had 2 Ni at 2.59 Å, 2 Ru at 2.68 Å and 6 Nb at 2.99 to 3.10 Å (of which 1 Nb is now 3.34 Å away and 1 Ru is now 3.03 Å away), and lies 0.4 Å off the site."]}, "run_times": {"this_property": ["Our DFT code, r²SCAN single point (12 atoms, 75 k-points): 10 s on 4 vCPUs (AMD EPYC).", "Our DFT code, HSE06 single point with band energies (12 atoms, 75 k-points, bands at 5 k-points): 2.4 min on 16 vCPUs (AMD EPYC).", "Our DFT code, r²SCAN single point with band energies (12 atoms, 75 k-points, bands at 4 k-points): 8 s on 4 vCPUs (AMD EPYC).", "Our DFT code, r²SCAN DFPT Γ-point phonons, permittivity and Born charges with their ground state (12 atoms, 200 k-points, further k-points of its own for the field's response): 2.6 min on 16 vCPUs (AMD EPYC).", "pydefect, finite-size charge corrections, 10 runs: 2 to 3 s each on 4 vCPUs (AMD EPYC), summing to 21 s.", "Its runs, timed or not, include those on the perfect crystal, and any on an element, but not those behind its hull of competing phases."]}}